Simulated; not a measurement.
{"formula": "Sr2MgNi4Sn3", "space_group": "P-4m2", "property": "Mössbauer parameters", "of": {"nucleus": "119Sn"}, "method": {"name": "r²SCAN", "program": "dft", "known_error": "In our tests its isomer shifts missed 27 measured ones by 0.12 mm/s on average, and its splittings were typically a quarter off, and too large for tin(II)."}, "notes": ["The parameters are for atoms at rest. Velocities are for the γ ray of 23.87 keV. The splitting has the sign of eQVzz, for the excited level's tabulated quadrupole moment Q of −132 mb (Stone, IAEA, INDC(NDS)-0833, 2021). A site's number counts its element's sites in the structure's order.", "The isomer shift is against CaSnO₃ or SnO₂, from the density at the nucleus by a straight line that is fitted to the measured shifts of 27 sites. How well it ranks similar crystals hasn't been tested.", "Spin–orbit coupling is left out, which can move the gradients at and beside Sn. In our tests it moved some heavy elements' by next to nothing, and Bi's in Bi₂Se₃ by over half.", "Where the asymmetry is near 1, the signs and Vzz's axis say little."], "values": {"sites": {"Sn1": {"isomer_shift_mm_per_s": 1.7, "quadrupole_splitting_mm_per_s": 0.23, "Vzz_1e21_V_per_m2": -2.76, "asymmetry": 0, "Vzz_axis": "along c"}, "Sn2": {"isomer_shift_mm_per_s": 1.78, "quadrupole_splitting_mm_per_s": -0.04, "Vzz_1e21_V_per_m2": 0.43, "asymmetry": 0.84, "Vzz_axis": "along c (towards a neighbouring Ni)"}}, "mean_isomer_shift_mm_per_s": 1.75}, "structure": {"cell": {"a": 4.465, "c": 10.327}, "sites": [["Sr", "2g", 0, 0.5, 0.2593], ["Mg", "1a", 0, 0, 0], ["Ni", "1c", 0.5, 0.5, 0.5], ["Ni", "1d", 0, 0, 0.5], ["Ni", "2g", 0, 0.5, 0.8689], ["Sn", "1b", 0.5, 0.5, 0], ["Sn", "2g", 0, 0.5, 0.6199]], "relaxed_in": "r²SCAN", "starting_structure": "a calculated one from the Alexandria database"}, "ground_state": {"method": "r²SCAN", "program": "dft", "energy_above_hull_meV_per_atom": 77, "magnetic_order": "none"}, "notes_on_the_results": {"notes": ["At Sn1, a coarser mesh of k-points changes the quadrupole splitting by 0.02 mm/s.", "At Sn2, a coarser mesh of k-points changes the quadrupole splitting by 0.01 mm/s.", "By Löwdin's projections, Sn1's valence shell holds 1.45 s and 3.38 p electrons, of which the p orbital along the axis of Vzz holds 1.09 electrons, and the two across it 1.14 each on average; Sn2's valence shell holds 1.39 s and 3.10 p electrons, of which the p orbital along the axis of Vzz holds 1.02 electrons, and the two across it 1.04 each on average. These counts move charge from anions to cations, so they compare only between sites with like neighbours, and to about 0.03 electron. In our tests an imbalance of under 0.2 electron followed the gradient poorly. In a few test crystals an s electron was worth about +3.6 mm/s of shift, and a p electron −0.4."]}, "run_times": {"this_property": ["r²SCAN single point with electric field gradients, 2 runs (10 atoms): 24 s (968 k-points) and 39 s (1,960 k-points) on 16 vCPUs (AMD EPYC).", "r²SCAN single point (10 atoms, 432 k-points): 37 s on 4 vCPUs (AMD EPYC).", "Together these used 19 vCPU-minutes."]}}